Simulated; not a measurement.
{"formula": "LaEuAu2", "space_group": "P2_1/m", "property": "relaxed structure and formation energy", "method": {"name": "r²SCAN", "program": "our DFT code", "known_error": "On alloys and other crystals with few anions or none in our tests, it missed measured formation enthalpies by 0.05 eV per atom and volumes by 1.5% on average. Its competing phases and elements may have used any of our builds. Put on one zero, their energies agreed within 0.13 meV per atom in nine of ten, but about one magnetic run in fifty ended in another state."}, "notes": ["A learned potential took the relaxation's first steps, and DFT finished it. No distortion of lower symmetry was looked for, except any that an order of spins or orbitals brings, so the crystal may be unstable against one.", "The values with spin–orbit coupling rest on a further run, with no atom moved and the spins started along c. All the others leave it out. In our tests on six compounds, our DFT code and VASP differed by 0.01 eV per atom on average in the coupling's effect on the formation energy.", "The hull is built from a list of measured and predicted phases of these elements, in the same method. Most of those were relaxed by a learned potential and then loosely by DFT, which in a few left the potential's cell as it was.", "In our tests the cohesive energies of 22 transition metals missed by 0.4 eV per atom on average, and a compound carries its elements' errors in proportion.", "The states at the Fermi level are averaged over about 0.1 eV.", "A label such as Au1 counts that element's sites, in the structure's order.", "r²SCAN puts Eu's filled 4f levels too high, which narrows the gap of a compound of divalent Eu or closes it, and its volume can be 5% too small.", "r²SCAN can choose the wrong magnetic order in a metal."], "caution": "Some of these results are doubtful; see the notes after them.", "values": {"formation_energy_eV_per_atom": -0.881, "energy_above_hull_meV_per_atom": 3, "cohesive_energy_eV_per_atom": 4.12, "band_gap_eV": 0.0, "states_at_fermi_level_per_eV_per_atom": 0.8, "unenhanced_sommerfeld_coefficient_mJ_per_K2_per_mol_of_atoms": 1.88, "density_g_per_cm3": 10.39, "volume_Å3_per_atom": 27.35, "magnetic_order": "antiferromagnetic", "kind_of_order_is_decided_in_this_method": false, "net_moment_μB_per_formula_unit": 0.0, "formation_energy_with_spin_orbit_eV_per_atom": -0.902, "band_gap_with_spin_orbit_eV": 0.0, "states_at_fermi_level_with_spin_orbit_per_eV_per_atom": 0.92, "dimensions_of_bonding": 3, "is_polar": false, "nearest_neighbours_Å": {"Au–Au": 3.02, "Eu–Au": 3.13, "La–Au": 3.15}, "neighbours": {"La": "7 Au at 3.15 to 3.20 Å and 6 Eu at 3.93 to 4.06 Å", "Eu": "7 Au at 3.13 to 3.25 Å and 6 La at 3.93 to 4.06 Å", "Au1": "2 Au at 3.08 Å, 4 La (1 at 3.15, 2 at 3.17 and 1 at 3.20 Å) and 3 Eu (2 at 3.22 and 1 at 3.25 Å)", "Au2": "2 Au at 3.02 Å, 4 Eu (1 at 3.13, 1 at 3.19 and 2 at 3.25 Å) and 3 La at 3.19 Å"}, "lowest_mixture_of_other_formulas": [{"formula": "EuAu", "space_group": "Pnma", "share_of_atoms": 0.5, "formation_energy_eV_per_atom": -0.868, "structure_is_from": "the Materials Project"}, {"formula": "LaAu", "space_group": "Cmcm", "share_of_atoms": 0.5, "formation_energy_eV_per_atom": -0.9, "structure_is_from": "the Materials Project"}], "energy_above_that_mixture_meV_per_atom": 3}, "structure": {"cell": {"a": 5.922, "b": 4.822, "c": 7.665, "beta": 91.46}, "sites": [["La", "2e", 0.1454, 0.25, 0.314], ["Eu", "2e", 0.3562, 0.25, 0.8144], ["Au", "2e", 0.654, 0.25, 0.4637], ["Au", "2e", 0.8553, 0.25, 0.9581]], "relaxed_in": "r²SCAN", "before_relaxation": {"source": "a calculated one from the Open Quantum Materials Database", "space_group": "P2_1/m", "cell": {"a": 5.91, "b": 4.839, "c": 7.518, "beta": 90.43}, "sites": [["La", "2e", 0.1456, 0.25, 0.314], ["Eu", "2e", 0.3533, 0.25, 0.8141], ["Au", "2e", 0.6549, 0.25, 0.4642], ["Au", "2e", 0.8498, 0.25, 0.9569]]}}, "notes_on_the_results": {"notes": ["The formation energy is relative to double hcp La, distorted bcc Eu (antiferromagnetic in r²SCAN) and fcc Au.", "Learned potentials relaxed some other structures of this formula and put them higher, and DFT didn't calculate them, so one may still be lower. The nearest is in space group Fm-3m, and is estimated to lie about 25 meV per atom higher.", "The relaxed crystal is itself among the listed phases, one from OQMD.", "The magnetic order is undecided, since the lowest states are too close to rank with confidence."]}, "run_times": {"relaxation_and_ground_state": ["The learned potential PET-OMat, first guess at the structure, which DFT may not use (8 atoms): 11 s on 4 vCPUs (AMD EPYC).", "Our DFT code, r²SCAN single point, 3 runs (8 atoms, spin-polarised): from 16 s (48 k-points) to 51 s (144 k-points, light settings) on 4 vCPUs (Intel Xeon), summing to 1.7 min.", "Our DFT code, r²SCAN single point, 16 runs (spin-polarised): from 11 s (8 atoms, 200 k-points, light settings) to 81 s (32 atoms, 49 k-points, light settings) on 16 vCPUs (Intel Xeon), summing to 8.3 min.", "Our DFT code, r²SCAN relaxation (8 atoms, 160 k-points, spin-polarised, 5 steps): 24 s on 16 vCPUs (Intel Xeon).", "Our DFT code, r²SCAN single point with band energies (16 atoms, 200 k-points, bands at 162 k-points, spin-polarised): 1.7 min on 16 vCPUs (Intel Xeon).", "Our DFT code, r²SCAN single point with density of states (16 atoms, 50 k-points, 400-point k-mesh for the density of states, spin-polarised): 54 s on 16 vCPUs (Intel Xeon).", "Our DFT code, r²SCAN+SOC single point with density of states (16 atoms, 50 k-points, 400-point k-mesh for the density of states): 3.6 min on 16 vCPUs (Intel Xeon).", "Together these used 4.1 vCPU-hours."]}}